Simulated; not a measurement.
{"formula": "Ba8Ru3N8", "space_group": "C2/m", "property": "Bader charges", "method": {"name": "r²SCAN, with Bader's analysis of the density", "program": "our DFT code", "known_error": "In our tests on over 100 crystals, our DFT code's and VASP's mean charges of an element differed by 0.01 e in the median, and by about 0.3 e at most, in perchlorates, where our DFT code's match a calculation with all the electrons."}, "notes": ["Sites are numbered by element in the order of the structure's list, and are given only where an element's atoms differ by 0.05 e or more.", "A Bader charge is not an oxidation state: in a salt it's usually smaller, and in an alloy it also counts how the atoms share the space.", "Our own script averages the atoms' charges, and gives any maximum of the density on a bond between two like atoms of a non-metal or metalloid to those atoms.", "Electrons between the atoms, as in an electride, count as an atom's unless the density has a maximum there.", "The remaining notes are on the crystal's structure and ground state.", "r²SCAN can give a metal moments that are too large, or that the real one lacks, and can choose the wrong order."], "caution": "The crystal's structure or ground state is in some doubt; see the notes after the results.", "structure": {"cell": {"a": 20, "b": 5.669, "c": 7.953, "beta": 106.33}, "sites": [["Ba", "4i", 0.1026, 0, 0.4521], ["Ba", "4i", 0.1672, 0, 0.9644], ["Ba", "4i", 0.299, 0, 0.7021], ["Ba", "4i", 0.4746, 0, 0.2356], ["Ru", "2a", 0, 0, 0], ["Ru", "4i", 0.3147, 0, 0.2978], ["N", "4i", 0.0227, 0, 0.7953], ["N", "4i", 0.2273, 0, 0.3338], ["N", "4i", 0.3233, 0, 0.0744], ["N", "4i", 0.3961, 0, 0.4861]], "relaxed_in": "r²SCAN", "starting_structure": "a calculated one from the Alexandria database"}, "values": {"mean_charges_e": {"Ba": 1.31, "Ru": 0.36, "N": -1.44}, "charges_of_unlike_sites_e": {"Ru1": -0.14, "Ru2": 0.61, "N1": -1.44, "N2": -1.44, "N3": -1.41, "N4": -1.48}, "mean_basin_volumes_Å3": {"Ba": 27.3, "Ru": 25.3, "N": 17.3}}, "ground_state": {"method": "r²SCAN", "program": "our DFT code", "energy_above_hull_meV_per_atom": 30, "magnetic_order": "antiferromagnetic"}, "notes_on_the_results": {"notes": ["The remaining notes are on the crystal's structure and ground state.", "The ground state leaves out spin–orbit coupling, which is strong on Ru, and can change or remove the moments, and with them the order and any gap."]}, "run_times": {"this_property": ["Our DFT code, r²SCAN single point with Bader charges (38 atoms, 112 k-points, spin-polarised): 6.2 min on 16 vCPUs (AMD EPYC)."]}}